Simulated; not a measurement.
{"formula": "SnGeS3", "space_group": "P2_1/c", "property": "an insulator's quasiparticle gap, as photoemission measures it", "method": {"name": "G₀W₀, starting from the crystal as relaxed in r²SCAN+rVV10", "program": "dft", "settings": {"start": "HSE06"}, "as_run": ["G₀W₀ from HSE06, by the DFT code, on the structure that r²SCAN+rVV10 relaxed in the DFT code, with the screening's full dependence on frequency and without spin–orbit coupling or phonons."], "by_quantity": ["band gap, least direct gap: G₀W₀ from HSE06"], "in_general": "One step of many-body perturbation theory corrects a starting functional's band edges for screened exchange and correlation. Excitons, phonons and spin–orbit coupling, which usually lower absorption edges, are left out. Started from r²SCAN it averaged 0.1 eV above 24 simple solids' measured gaps, and started from HSE06 0.3, scattering by 0.2. From r²SCAN, shallow filled d levels left gaps too narrow, by 1.4 eV in CuCl and 0.5 in ZnO, probably partly because our basis is incomplete. The DFT code calculates the quasiparticle levels. Our own scripts extrapolate them in plane waves and k-points, interpolate the corrections onto the crystal's denser bands, and for heavy atoms may estimate spin–orbit coupling from its effect in r²SCAN."}, "notes": ["G₀W₀ from HSE06, by the DFT code, on the structure that r²SCAN+rVV10 relaxed in the DFT code, with the screening's full dependence on frequency and without spin–orbit coupling or phonons."], "structure": {"cell": {"a": 7.312, "b": 10.14, "c": 6.849, "beta": 105.2}, "sites": [["Sn", "4e", 0.1234, 0.0802, 0.2743], ["Ge", "4e", 0.3177, 0.7093, 0.4966], ["S", "4e", 0.0529, 0.6769, 0.9196], ["S", "4e", 0.2225, 0.5054, 0.415], ["S", "4e", 0.4907, 0.2159, 0.6873]], "relaxed_in": "r²SCAN+rVV10", "starting_structure": "a measured one from the Crystallography Open Database"}, "values": {"band_gap_by_G₀W₀_from_HSE06_in_eV": 2.74, "least_direct_gap_by_G₀W₀_from_HSE06_in_eV": 2.87, "excess_of_the_least_direct_gap_over_the_band_gap_by_G₀W₀_from_HSE06_in_eV": 0.13}, "notes_on_the_results": {"notes": ["Band gap by G₀W₀: 2.74 eV, indirect, from the zone-boundary point k = (0.5, 0, 0) to Γ. The least direct gap is 2.87 eV, at a point near k = (0.31, 0, 0.03). Here k is in the reciprocal axes of the conventional cell.", "In HSE06, G₀W₀'s two edge states lie 2.17 eV apart. With bare exact exchange in place of HSE06's exchange and correlation they would lie 7.5 eV apart, so screening takes back 4.7 eV. The quasiparticles' weights Z are 0.79 at the top and 0.80 at the bottom.", "Convergence: 12 k-points, with the screening and the empty bands cut off at 100 eV, give an unconverged 2.75 eV. Extrapolating the mesh, from 8 and 12 points, changes that by +0.02 eV. Extrapolating the basis, by runs with harder PAW files and cutoffs of up to 260 eV on a coarser mesh, from r²SCAN, and by a remainder that is fitted to higher cutoffs in small cells, changes it by −0.03 eV. The numerical error is about ±0.06 eV, mostly from the basis.", "Spin–orbit coupling changes r²SCAN's gap by under 0.02 eV."], "on_the_method": {"caveats": ["The numerical error is about ±0.06 eV, mostly from the basis."], "uncertainty_of_the_calculation": {"band gap": "0.06 eV"}}}, "run_times": {"this_calculation": ["G₀W₀@HSE06 quasiparticle energies with their ground state, 2 runs (20 atoms, 1,205 bands, 100 eV screening cutoff): 66 s (12 k-points) and 3.7 min (2×2×2 k-mesh) on 16 vCPUs.", "G₀W₀@r²SCAN quasiparticle energies with their ground state, 2 runs (20 atoms, 2 k-points): 37 s (1,205 bands, 100 eV screening cutoff) and 1.7 min (1,305 bands, 105 eV screening cutoff) on 4 vCPUs (Intel Xeon).", "G₀W₀@r²SCAN quasiparticle energies with their ground state (20 atoms, 2 k-points, 2,467 bands, 165 eV screening cutoff): 46 s on 16 vCPUs (AMD EPYC).", "G₀W₀@r²SCAN quasiparticle energies with their ground state (20 atoms, 2 k-points, 4,773 bands, 260 eV screening cutoff): 57 s on 60 vCPUs (AMD EPYC).", "r²SCAN+rVV10 single point with band energies (20 atoms, 20 k-points, bands at 5 k-points): 8 s on 4 vCPUs (AMD EPYC).", "r²SCAN single point (20 atoms, 20 k-points): 8 s on 4 vCPUs (AMD EPYC).", "r²SCAN single point (20 atoms, 90 k-points): 15 s on 16 vCPUs (AMD EPYC).", "r²SCAN single point with band energies, 2 runs (20 atoms, 20 k-points): 9 s (bands at 30 k-points) and 16 s (bands at 78 k-points) on 16 vCPUs (AMD EPYC).", "r²SCAN single point with band energies (20 atoms, 20 k-points, bands at 10 k-points): 10 s on 4 vCPUs (AMD EPYC).", "r²SCAN+SOC single point with band energies (20 atoms, 20 k-points, with a search for the band edges over many further k-points): 20 s on 16 vCPUs (AMD EPYC).", "Together these used 2.9 vCPU-hours."]}}